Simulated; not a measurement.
{"formula": "CoMn2Se4", "space_group": "C2/m", "property": "relaxed structure and formation energy", "method": {"name": "r²SCAN", "program": "dft", "known_error": "On magnetic metals in our tests, it missed measured formation enthalpies by 0.08 eV per atom and volumes by 2% on average. Its competing phases and elements may have used any of our builds. Put on one zero, their energies agreed within 0.13 meV per atom in nine of ten, but about one magnetic run in fifty ended in another state."}, "notes": ["A learned potential took the relaxation's first steps, and DFT finished it. No distortion of lower symmetry was looked for, except any that an order of spins or orbitals brings, so the crystal may be unstable against one.", "The hull is built from a list of measured and predicted phases of these elements, in the same method. Most of those were relaxed by a learned potential and then loosely by DFT, which in a few left the potential's cell as it was.", "In our tests the cohesive energies of 22 transition metals missed by 0.4 eV per atom on average, and a compound carries its elements' errors in proportion.", "The states at the Fermi level are averaged over about 0.1 eV.", "A label such as Se1 counts that element's sites, in the structure's order.", "Our list of phases has no other structure of this formula, so none was compared.", "Without a U, r²SCAN can turn an insulating sulfide or selenide with moments into a metal, as r²SCAN did GaV₄S₈ in our tests, though most such metals had no gap in HSE06 either.", "r²SCAN can give a metal moments that are too large, or that the real one lacks, and can choose the wrong order."], "structure": {"cell": {"a": 12.697, "b": 3.735, "c": 6.389, "beta": 119.35}, "sites": [["Co", "2a", 0, 0, 0], ["Mn", "4i", 0.2605, 0, 0.279], ["Se", "4i", 0.112, 0, 0.4409], ["Se", "4i", 0.3725, 0, 0.029]], "relaxed_in": "r²SCAN", "before_relaxation": {"source": "a calculated one from the Alexandria database", "space_group": "C2/m", "cell": {"a": 12.567, "b": 3.598, "c": 6.259, "beta": 117.81}, "sites": [["Co", "2a", 0, 0, 0], ["Mn", "4i", 0.2587, 0, 0.2836], ["Se", "4i", 0.1109, 0, 0.4433], ["Se", "4i", 0.3712, 0, 0.0282]]}}, "values": {"formation_energy_eV_per_atom": -0.613, "energy_above_hull_meV_per_atom": 68, "cohesive_energy_eV_per_atom": 3.66, "band_gap_eV": 0.0, "states_at_fermi_level_per_eV_per_atom": 0.37, "unenhanced_sommerfeld_coefficient_mJ_per_K2_per_mol_of_atoms": 0.87, "density_g_per_cm3": 6.1, "volume_Å3_per_atom": 18.86, "magnetic_order": "ferromagnetic", "kind_of_order_is_decided_in_this_method": true, "net_moment_μB_per_formula_unit": 9.0, "dimensions_of_bonding": 3, "is_polar": false, "nearest_neighbours_Å": {"Co–Se": 2.46, "Mn–Se": 2.54}, "neighbours": {"Co": "6 Se (2 at 2.46 and 4 at 2.54 Å) and 2 Mn at 2.89 Å [CoSe₆ octahedron, angles 85 to 95°]", "Mn": "6 Se at 2.54 to 2.64 Å and 1 Co at 2.89 Å [MnSe₆ octahedron, angles 83 to 95°]", "Se1": "1 Co at 2.46 Å and 3 Mn (2 at 2.54 and 1 at 2.56 Å)", "Se2": "2 Co at 2.54 Å and 3 Mn (1 at 2.61 and 2 at 2.64 Å)"}, "shortest_distances_of_other_pairs_Å": {"Mn–Mn": 3.5, "Co–Co": 3.73}, "lowest_mixture_of_other_formulas": [{"formula": "MnSe", "space_group": "F-43m", "share_of_atoms": 0.571, "formation_energy_eV_per_atom": -0.94, "structure_is_from": "the Materials Project"}, {"formula": "CoSe2", "space_group": "Pnnm", "share_of_atoms": 0.429, "formation_energy_eV_per_atom": -0.335, "structure_is_from": "the Materials Project"}], "energy_above_that_mixture_meV_per_atom": 68}, "notes_on_the_results": {"notes": ["Through its 6 Se, Co shares faces with 2 Mn, edges with 2 Co, and corners with 12 Mn. Through its 6 Se, Mn shares a face with 1 Co, edges with 6 Mn, and corners with 6 Co.", "The formation energy is relative to ferromagnetic fcc Co (lower in r²SCAN than its usual form), antiferromagnetic δ-Mn (lower in r²SCAN than its usual form) and trigonal Se.", "The MnSe in the mixture lies 40 meV per atom below its usual form, which is in space group Fm-3m (COD 1541251).", "The relaxed crystal is itself among the listed phases, one built by analogy."]}, "run_times": {"relaxation_and_ground_state": ["The learned potential PET-OMat, first guess at the structure, which DFT may not use (7 atoms): 8 s on 4 vCPUs (AMD EPYC).", "r²SCAN single point, 5 runs (7 atoms, spin-polarised): from 10 s (96 k-points) to 31 s (324 k-points, light settings) on 4 vCPUs (AMD EPYC), summing to 96 s.", "r²SCAN single point, 24 runs (spin-polarised): from 8 s (7 atoms, 432 k-points, light settings) to 26 s (7 atoms, 784 k-points) on 16 vCPUs (AMD EPYC), summing to 6.1 min.", "r²SCAN relaxation, 7 runs (spin-polarised): from 16 s (7 atoms, 288 k-points, 4 steps) to 49 s (14 atoms, 150 k-points, 9 steps) on 16 vCPUs (AMD EPYC), summing to 3.7 min.", "r²SCAN single point with band energies, 2 runs (7 atoms, 784 k-points, spin-polarised): 26 s (bands at 15 k-points) and 40 s (bands at 464 k-points) on 16 vCPUs (AMD EPYC).", "Together these used 3.0 vCPU-hours."]}}